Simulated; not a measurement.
{"formula": "K3AuO", "space_group": "Pm-3m", "property": "Mössbauer parameters", "of": {"nucleus": "197Au"}, "method": {"name": "r²SCAN+rVV10", "program": "dft", "known_error": "In our tests on ten salts, and no alloy, its splittings missed the measured ones by 0.4 mm/s on average, and by as much where they were small."}, "notes": ["The parameters are for atoms at rest. They are calculated with harder PAW data than usual. Velocities are for the γ ray of 77.3 keV.", "The line was fitted to shifts from −1.47 to +2.45 mm/s, so one outside that range may be further off.", "The values leave out spin–orbit coupling."], "caution": "The crystal's structure or ground state is in some doubt; see the notes after the results.", "values": {"sites": {"Au": {"isomer_shift_mm_per_s": null, "quadrupole_splitting_mm_per_s": 0}}}, "structure": {"cell": {"a": 5.178}, "sites": [["K", "3c", 0, 0.5, 0.5], ["Au", "1a", 0, 0, 0], ["O", "1b", 0.5, 0.5, 0.5]], "relaxed_in": "r²SCAN+rVV10", "starting_structure": "a calculated one from the Open Quantum Materials Database"}, "ground_state": {"method": "r²SCAN+rVV10", "program": "dft", "energy_above_hull_meV_per_atom": 31, "magnetic_order": "none"}, "notes_on_the_results": {"notes": ["At Au the isomer shift comes out as +7.81 mm/s.", "By Löwdin's projections, Au's d orbitals hold 9.96 electrons. These counts move charge from anions to cations, so they compare only between sites with like neighbours, and to about 0.03 electron.", "The isomer shift is against a source in Pt, from the density at the nucleus by a straight line that is fitted to the measured shifts of 12 sites. It misses those by nearly a fifth of their range, so the shift isn't given as a value.", "The remaining notes are on the crystal's structure and ground state.", "The crystal's relaxation began in space group I4/mcm with 10 atoms in the primitive cell, and ended within 0.03 Å of the higher symmetry of space group Pm-3m.", "Learned potentials relaxed some other structures of this formula and put them higher, and DFT didn't calculate them, so one may still be lower.", "In our tests on compounds of Rh, Ir, Pd, Pt or Au with oxygen or a halogen, so narrow a gap in r²SCAN+rVV10 was typically 45 to 65% narrower than HSE06's, which may itself be too wide."]}, "run_times": {"this_property": ["r²SCAN+rVV10 single point with electric field gradients (5 atoms, 7×7×7 k-mesh, 800 eV cutoff): 18 s on 4 vCPUs (Intel Xeon).", "r²SCAN+rVV10 single point (5 atoms, 7×7×7 k-mesh): 16 s on 4 vCPUs (Intel Xeon).", "Together these used 2.3 vCPU-minutes."]}}